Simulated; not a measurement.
{"formula": "La2Cu2In", "space_group": "Pbam", "property": "electric field gradients and quadrupole couplings", "method": {"name": "r²SCAN", "program": "dft", "known_error": "In our tests on 74 crystals, 83 quadrupole couplings of various elements lay typically 10% from the measured ones, and within 25% four times in five, though small ones can be far off."}, "notes": ["The gradients are for atoms at rest. Vzz is the tensor's principal value of largest size. A coupling is the size of eQVzz/h, for the isotope's tabulated quadrupole moment Q (Stone, IAEA, INDC(NDS)-0833, 2021). A site's number counts its element's sites in the structure's order.", "Spin–orbit coupling is left out, which can move the gradients at and beside In. In our tests it moved some heavy elements' by next to nothing, and Bi's in Bi₂Se₃ by over half."], "caution": "Some of these results are doubtful; see the notes after them.", "values": {"sites": {"La1": {"Vzz_1e21_V_per_m2": -1.48, "asymmetry": 0.74, "isotope": "139La", "quadrupole_coupling_size_MHz": 7.38, "highest_NQR_line_MHz": 1.49}, "La2": {"Vzz_1e21_V_per_m2": -3.4, "asymmetry": 0.31, "isotope": "139La", "quadrupole_coupling_size_MHz": 16.9, "highest_NQR_line_MHz": 3.59}, "Cu1": {"Vzz_1e21_V_per_m2": 6.47, "asymmetry": 0.28, "Vzz_axis": "along c", "isotope": "63Cu", "quadrupole_coupling_size_MHz": 34.4, "highest_NQR_line_MHz": 17.4}, "Cu2": {"Vzz_1e21_V_per_m2": 6.09, "asymmetry": 0.25, "Vzz_axis": "along c", "isotope": "63Cu", "quadrupole_coupling_size_MHz": 32.4, "highest_NQR_line_MHz": 16.4}, "In": {"Vzz_1e21_V_per_m2": 9.21, "asymmetry": 0.15, "isotope": "115In", "quadrupole_coupling_size_MHz": 172, "highest_NQR_line_MHz": 28.6}}}, "structure": {"cell": {"a": 7.701, "b": 16.382, "c": 3.865}, "sites": [["La", "4g", 0.0914, 0.2155, 0], ["La", "4g", 0.2343, 0.4674, 0], ["Cu", "4h", 0.0402, 0.0734, 0.5], ["Cu", "4h", 0.2053, 0.8219, 0.5], ["In", "4h", 0.0864, 0.6316, 0.5]], "relaxed_in": "r²SCAN", "starting_structure": "a guess, made by putting other elements into another crystal's structure, and relaxing or resizing it with learned potentials"}, "ground_state": {"method": "r²SCAN", "program": "dft", "energy_above_hull_meV_per_atom": 8, "magnetic_order": "none"}, "notes_on_the_results": {"notes": ["By Löwdin's projections, Cu1's d orbitals hold 9.70 electrons, and dxy + dx²−y² − (dxz + dyz)/2 − dz² is 0.00, with z along the axis of Vzz; Cu2's d orbitals hold 9.69 electrons, and dxy + dx²−y² − (dxz + dyz)/2 − dz² is +0.01, with z along the axis of Vzz. These counts move charge from anions to cations, so they compare only between sites with like neighbours, and to about 0.03 electron. A positive imbalance makes Vzz more positive, but uneven p orbitals, which aren't counted, often outweigh it.", "At La1, La2 and In, a coarser mesh of k-points may change the gradient by up to a quarter, or by 0.04 × 10²¹ V/m² where it is small."]}, "run_times": {"this_property": ["r²SCAN single point with electric field gradients, 2 runs (20 atoms): 54 s (390 k-points) and 57 s (200 k-points) on 16 vCPUs (Intel Xeon).", "r²SCAN single point (20 atoms, 200 k-points): 76 s on 16 vCPUs (Intel Xeon).", "Together these used 50 vCPU-minutes."]}}